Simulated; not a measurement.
{"formula": "La3PSe2", "space_group": "Immm", "property": "band gap", "method": {"name": "HSE06, without phonons or spin–orbit coupling", "program": "dft", "known_error": "In our tests HSE06 closed several narrow gaps, of up to 0.3 eV, and an optical one of 0.75 eV. A zero can also be false where the real crystal has a lower symmetry."}, "notes": ["The calculation keeps the crystal's symmetry, so it could miss a gap that needs orbitals or charges to order, or atoms to pair."], "values": {"band_gap_eV": 0.0}, "structure": {"cell": {"a": 4.274, "b": 6.059, "c": 12.949}, "sites": [["La", "2a", 0, 0, 0], ["La", "4i", 0, 0, 0.3435], ["P", "2d", 0.5, 0, 0.5], ["Se", "4j", 0.5, 0, 0.1691]], "relaxed_in": "r²SCAN+rVV10", "starting_structure": "a calculated one from the Alexandria database"}, "ground_state": {"method": "r²SCAN+rVV10", "program": "dft", "energy_above_hull_meV_per_atom": 2, "band_gap_eV": 0.0, "magnetic_order": "none"}, "run_times": {"this_property": ["HSE06 single point with band energies (6 atoms, 135 k-points, bands at 8 k-points): 22 s on 16 vCPUs (AMD EPYC)."]}}